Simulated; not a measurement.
{"formula": "SrHfSe3", "space_group": "Pnma", "property": "Bader charges", "method": {"name": "r²SCAN+rVV10, with Bader's analysis of the density", "program": "our DFT code", "known_error": "In our tests on over 100 crystals, our DFT code's and VASP's mean charges of an element differed by 0.01 e in the median, and by about 0.3 e at most, in perchlorates, where our DFT code's match a calculation with all the electrons."}, "notes": ["A Bader charge is not an oxidation state: in a salt it's usually smaller, and in an alloy it also counts how the atoms share the space.", "Our own script averages the atoms' charges, and gives any maximum of the density on a bond between two like atoms of a non-metal or metalloid to those atoms.", "The values leave out spin–orbit coupling.", "The remaining notes are on the crystal's structure and ground state.", "The gap in r²SCAN+rVV10 is typically 20 to 30% too narrow, by our tests.", "With spin–orbit coupling a gap in r²SCAN+rVV10 is usually too narrow, so it needn't be nearer the real one than the gap without."], "caution": "The crystal's structure or ground state is in some doubt; see the notes after the results.", "structure": {"cell": {"a": 7.41, "b": 10.129, "c": 6.945}, "sites": [["Sr", "4c", 0.0899, 0.25, 0.469], ["Hf", "4a", 0, 0, 0], ["Se", "4c", 0.484, 0.25, 0.6039], ["Se", "8d", 0.1922, 0.551, 0.6853]], "relaxed_in": "r²SCAN+rVV10", "starting_structure": "a calculated one from the Open Quantum Materials Database"}, "values": {"mean_charges_e": {"Sr": 1.53, "Hf": 2.11, "Se": -1.21}, "mean_basin_volumes_Å3": {"Sr": 19.0, "Hf": 13.2, "Se": 32.7}}, "ground_state": {"method": "r²SCAN+rVV10", "program": "our DFT code", "energy_above_hull_meV_per_atom": 25, "magnetic_order": "none"}, "notes_on_the_results": {"notes": ["The remaining notes are on the crystal's structure and ground state.", "The ground state's band edges weren't searched for again with spin–orbit coupling, so its gap with that may be too wide."]}, "run_times": {"this_property": ["Our DFT code, r²SCAN+rVV10 single point with Bader charges (20 atoms, 72 k-points): 31 s on 16 vCPUs (Intel Xeon)."]}}